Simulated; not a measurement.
{"formula": "TeO3", "space_group": "Pnna", "property": "electric field gradients and quadrupole couplings", "method": {"name": "r²SCAN", "program": "dft", "known_error": "In our tests on 74 crystals, 83 quadrupole couplings of various elements lay typically 10% from the measured ones, and within 25% four times in five, though small ones can be far off."}, "notes": ["The gradients are for atoms at rest. Vzz is the tensor's principal value of largest size. A coupling is the size of eQVzz/h, for the isotope's tabulated quadrupole moment Q (Stone, IAEA, INDC(NDS)-0833, 2021). A site's number counts its element's sites in the structure's order.", "Spin–orbit coupling is left out, which can move the gradients at and beside Te. In our tests it moved some heavy elements' by next to nothing, and Bi's in Bi₂Se₃ by over half.", "The remaining notes are on the crystal's structure and ground state.", "The gap in r²SCAN is typically 20 to 30% too narrow, by our tests."], "caution": "Some of these results are doubtful; see the notes after them.", "structure": {"cell": {"a": 5.141, "b": 4.819, "c": 8.363}, "sites": [["Te", "4c", 0.25, 0, 0.0925], ["O", "4d", 0.1136, 0.25, 0.25], ["O", "8e", 0.065, 0.2133, 0.9266]], "relaxed_in": "r²SCAN", "starting_structure": "a calculated one from the Alexandria database"}, "values": {"sites": {"Te": {"Vzz_1e21_V_per_m2": -8.52, "asymmetry": 0.23}, "O1": {"Vzz_1e21_V_per_m2": 16.3, "asymmetry": 0.52, "Vzz_axis": "at 21° to its shortest bond (to Te)", "isotope": "17O", "quadrupole_coupling_size_MHz": 10.1, "highest_NQR_line_MHz": 2.9}, "O2": {"Vzz_1e21_V_per_m2": 13.1, "asymmetry": 0.91, "Vzz_axis": "at 34° to its shortest bond (to Te)", "isotope": "17O", "quadrupole_coupling_size_MHz": 8.09, "highest_NQR_line_MHz": 2.17}}}, "ground_state": {"method": "r²SCAN", "program": "dft", "energy_above_hull_meV_per_atom": 42, "magnetic_order": "none"}, "notes_on_the_results": {"notes": ["By Löwdin's projections, O1's p orbital along the axis of Vzz holds 1.42 electrons, and the two across it 1.82 each on average; O2's p orbital along the axis of Vzz holds 1.43 electrons, and the two across it 1.77 each on average. These counts move charge from anions to cations, so they compare only between sites with like neighbours, and to about 0.03 electron. In our tests such counts followed large changes of a gradient, but not always those of about 10%.", "Where the asymmetry is near 1, Vzz's sign and axis say little.", "The remaining notes are on the crystal's structure and ground state.", "The crystal lies 42 meV per atom above another structure of this formula, a measured one (COD 7035629) in space group R-3c."]}, "run_times": {"this_property": ["r²SCAN single point with electric field gradients (16 atoms, 192 k-points): 13 s on 4 vCPUs (AMD EPYC).", "r²SCAN single point (16 atoms, 192 k-points): 16 s on 4 vCPUs (AMD EPYC).", "Together these used 1.9 vCPU-minutes."]}}